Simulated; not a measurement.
{"formula": "Ca3In12Sn", "space_group": "P4/mmm", "property": "relaxed structure and formation energy", "method": {"name": "r²SCAN", "program": "dft", "known_error": "On alloys and other crystals with few anions or none in our tests, it missed measured formation enthalpies by 0.05 eV per atom and volumes by 1.5% on average. Its competing phases and elements may have used any of our builds. Put on one zero, their energies agreed within 0.13 meV per atom in nine of ten, but about one magnetic run in fifty ended in another state."}, "notes": ["A learned potential took the relaxation's first steps, and DFT finished it. No distortion of lower symmetry was looked for, except any that an order of spins or orbitals brings, so the crystal may be unstable against one.", "The hull is built from a list of measured and predicted phases of these elements, in the same method. Most of those were relaxed by a learned potential and then loosely by DFT, which in a few left the potential's cell as it was.", "The states at the Fermi level are averaged over about 0.1 eV.", "A label such as Ca1 counts that element's sites, in the structure's order.", "The formation energy is relative to fcc Ca, tetragonal In and grey Sn.", "Our list of phases has no other structure of this formula, so none was compared.", "r²SCAN puts grey tin, the reference for Sn, about 0.1 eV per atom too far below white tin, the metal (against the real difference in Mehl et al., arXiv:2010.07168). So a metal's formation energy can be about 0.1 eV too high for each Sn atom, as our fit to measured intermetallics also finds, with a wide scatter. That changes its energy above the hull only where elemental Sn is a competing phase."], "structure": {"cell": {"a": 4.694, "c": 18.904}, "sites": [["Ca", "1a", 0, 0, 0], ["Ca", "2g", 0, 0, 0.2491], ["In", "1c", 0.5, 0.5, 0], ["In", "1d", 0.5, 0.5, 0.5], ["In", "2h", 0.5, 0.5, 0.244], ["In", "4i", 0, 0.5, 0.1243], ["In", "4i", 0, 0.5, 0.3748], ["Sn", "1b", 0, 0, 0.5]], "relaxed_in": "r²SCAN", "before_relaxation": {"source": "a calculated one from the Alexandria database", "space_group": "P4/mmm", "cell": {"a": 4.749, "c": 18.88}, "sites": [["Ca", "1a", 0, 0, 0], ["Ca", "2g", 0, 0, 0.2492], ["In", "1c", 0.5, 0.5, 0], ["In", "1d", 0.5, 0.5, 0.5], ["In", "2h", 0.5, 0.5, 0.2447], ["In", "4i", 0, 0.5, 0.1244], ["In", "4i", 0, 0.5, 0.3744], ["Sn", "1b", 0, 0, 0.5]]}}, "values": {"formation_energy_eV_per_atom": -0.284, "energy_above_hull_meV_per_atom": 58, "cohesive_energy_eV_per_atom": 2.68, "band_gap_eV": 0.0, "states_at_fermi_level_per_eV_per_atom": 0.46, "unenhanced_sommerfeld_coefficient_mJ_per_K2_per_mol_of_atoms": 1.08, "density_g_per_cm3": 6.45, "volume_Å3_per_atom": 26.03, "magnetic_order": "none", "formation_energy_with_spin_orbit_eV_per_atom": -0.286, "band_gap_with_spin_orbit_eV": 0.0, "states_at_fermi_level_with_spin_orbit_per_eV_per_atom": 0.46, "dimensions_of_bonding": 3, "is_polar": false, "nearest_neighbours_Å": {"In–In": 3.26, "Ca–In": 3.32, "In–Sn": 3.32}, "neighbours": {"Ca1 and Ca2": "12 In at 3.32 to 3.34 Å [cuboctahedron]", "In1 and In3": "4 Ca at 3.32 Å and 8 In at 3.26 to 3.41 Å [cuboctahedron]", "In2": "4 Sn at 3.32 Å and 8 In at 3.33 Å [cuboctahedron]", "In4": "8 In (2 at 3.26 and 6 at 3.32 Å) and 4 Ca (2 at 3.32 and 2 at 3.33 Å) [cuboctahedron]", "In5": "8 In (4 at 3.32, 2 at 3.33 and 2 at 3.41 Å), 2 Sn at 3.33 Å and 2 Ca at 3.34 Å [cuboctahedron]", "Sn": "12 In (4 at 3.32 and 8 at 3.33 Å) [cuboctahedron]"}, "lowest_mixture_of_other_formulas": [{"formula": "CaIn2", "space_group": "P6_3/mmc", "share_of_atoms": 0.562, "formation_energy_eV_per_atom": -0.594, "structure_is_from": "the Materials Project"}, {"formula": "In", "space_group": "Cmce", "share_of_atoms": 0.375, "formation_energy_eV_per_atom": -0.019, "lies_below_the_elements_reference": true, "structure_is_by_analogy": true}, {"formula": "Sn", "share_of_atoms": 0.062}], "energy_above_that_mixture_meV_per_atom": 58}, "notes_on_the_results": {"notes": ["The values with spin–orbit coupling rest on a further run, with no atom moved. All the others leave it out. The coupling's change in the states at the Fermi level is only rough, above all near a band's edge, since its tetrahedra aren't corrected for the bands' curvature.", "The relaxed crystal is itself among the listed phases, one from Alexandria.", "No moments survive from a start with parallel spins."]}, "run_times": {"relaxation_and_ground_state": ["The learned potential PET-MAD, first guess at the structure, which DFT may not use (16 atoms): 12 s on 4 vCPUs (Intel Xeon).", "r²SCAN single point, 3 runs (16 atoms): from 27 s (32 k-points, spin-polarised) to 52 s (98 k-points, spin-polarised, light settings) on 4 vCPUs (Intel Xeon), summing to 1.8 min.", "r²SCAN relaxation, 2 runs (16 atoms): 14 s (98 k-points, 5 steps) and 31 s (512 k-points, 4 steps) on 16 vCPUs.", "r²SCAN single point with band energies (16 atoms, 144 k-points, bands at 70 k-points): 28 s on 16 vCPUs (Intel Xeon).", "r²SCAN single point with density of states (16 atoms, 50 k-points, 400-point k-mesh for the density of states): 13 s on 16 vCPUs (AMD EPYC).", "r²SCAN+SOC single point with density of states (16 atoms, 50 k-points, 400-point k-mesh for the density of states): 36 s on 16 vCPUs (AMD EPYC).", "Together these used 40 vCPU-minutes."]}}